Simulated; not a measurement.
{"formula": "La4AlGe", "space_group": "F-43m", "property": "a calculation that gave no result", "of": {"calculation": "magnetocrystalline anisotropy", "settings": {"functional": "r2SCAN", "self-consistent": false}}, "method": {"name": "magnetocrystalline anisotropy, for the crystal as relaxed in r²SCAN", "program": "dft"}, "caution": "The crystal's structure or ground state is in some doubt; see the notes after the results.", "structure": {"cell": {"a": 14.482}, "sites": [["La", "16e", 0.1088, 0.1088, 0.1088], ["La", "24f", 0.314, 0, 0], ["La", "24g", 0.5524, 0.25, 0.25], ["Al", "16e", 0.3247, 0.3247, 0.3247], ["Ge", "16e", 0.8935, 0.8935, 0.8935]], "relaxed_in": "r²SCAN", "starting_structure": "a calculated one from the Alexandria database"}, "ground_state": {"method": "r²SCAN", "program": "dft", "energy_above_hull_meV_per_atom": 100, "magnetic_order": "ferromagnetic", "kind_of_order_is_decided_in_this_method": false}, "notes_on_the_results": {"notes": ["No orbital moments are given, since the spins' response to spin–orbit coupling could not be solved. By its cubic symmetry the crystal has no anisotropy of second order.", "The remaining notes are on the crystal's structure and ground state.", "The magnetic order is undecided, since the lowest states are too close to rank with confidence. DFT often gives a metal weak moments that the real one lacks, so this one's may not be real."]}, "run_times": {"this_calculation": ["r²SCAN single point with force-theorem magnetic anisotropy, stopped by an error (24 atoms, 4×4×4 k-mesh, spin-polarised): 7.3 min on 16 vCPUs (Intel Xeon)."]}}